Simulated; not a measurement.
{"formula": "Mg2SnS4", "space_group": "Pnma", "property": "point defect", "of": {"defect": "Sb on Sn's site"}, "method": {"name": "HSE06 supercell at one k-point, with the atoms held where r²SCAN left them after a search in PBEsol, and corrected for its size", "program": "VASP 6.6.1, with our DFT code for the band gap and the permittivities, and pydefect 0.10.1 for the correction"}, "notes": ["Charges from +1 to −1 were calculated, in a supercell of 56 atoms whose images lie 9.8 Å apart. There, at one mean-value k-point, away from Γ, VASP relaxed eleven defect structures with PBEsol, and then, with r²SCAN, the best at each charge that the defect held. A relaxation stops, often at its first step in the second functional, once it is predicted to gain under 4 meV more in the first or 8 meV in the second, and that gain is counted. One that runs out of steps may have up to 50 meV left. The size correction (after Kumagai and Oba) uses a static permittivity of 9.5 to 10.8 by axis.", "VASP then ran HSE06 on three of the defect's structures and on the perfect cell, with the atoms held. Those are the states that were stable in r²SCAN or might become so, and the hybrid hasn't tested any other charge. The valence-band top is the perfect cell's highest level, moved by r²SCAN's step from its k-point to the true top, and the gap of 3.2 eV is HSE06's by our DFT code. These values leave out spin–orbit coupling, which hardly changes the ground state's gap.", "Only the nearest neighbours are listed, so longer bonds may be left out.", "The remaining notes are on the crystal's structure and ground state.", "The gap in r²SCAN is typically 20 to 30% too narrow, by our tests."], "caution": "Some of these results are doubtful; see the notes after them.", "values": {"host_band_gap_eV": 3.24, "stable_charges": [1, 0, -1], "transition_levels": [{"charges": "+1/0", "above_valence_band_eV": 2.04, "below_conduction_band_eV": 1.2}, {"charges": "0/-1", "above_valence_band_eV": 2.23, "below_conduction_band_eV": 1.01}]}, "structure": {"cell": {"a": 13.011, "b": 7.541, "c": 6.242}, "sites": [["Mg", "4a", 0, 0, 0], ["Mg", "4c", 0.2306, 0.25, 0.4987], ["Sn", "4c", 0.41, 0.25, 0.9247], ["S", "4c", 0.0752, 0.25, 0.7511], ["S", "4c", 0.4078, 0.25, 0.3036], ["S", "8d", 0.1683, 0.5041, 0.2428]], "relaxed_in": "r²SCAN", "starting_structure": "a calculated one from the Materials Project"}, "ground_state": {"method": "r²SCAN", "program": "our DFT code", "energy_above_hull_meV_per_atom": 10, "magnetic_order": "none"}, "notes_on_the_results": {"notes": ["As the Fermi level rises through the gap, the defect's charge goes from +1 to 0, then −1. (+1/0) lies 2.04 eV above the valence-band top and 1.20 eV below the conduction-band bottom. (0/−1) lies 2.23 eV above the valence-band top and 1.01 eV below the conduction-band bottom.", "Counting from the valence-band top, the study from r²SCAN's energies, in the same gap, has (+1/0) at 1.92 eV; (0/−1) at 2.25 eV.", "At a charge of +1, it has 4 S at 2.35 to 2.37 Å, where Sn had 4 S at 2.37 to 2.41 Å. At a charge of 0, with one unpaired electron and 92% of the atoms' spin on four S and one Sb, it has 4 S at 2.46 to 2.53 Å, where Sn had 4 S at 2.37 to 2.41 Å. At a charge of −1, it has 4 S at 2.52 to 2.66 Å, where Sn had 4 S at 2.37 to 2.41 Å, and lies 0.4 Å off the site.", "The charge 0 is stable by only 0.09 eV, which is within this method's error, so it may not be stable at all. HSE06 often makes so wide a gap too narrow, by a few tenths of an eV or, in the widest, by over 2 eV, so levels may lie further from one edge or both than is given, and one just inside the true gap may be missed."], "on_the_method": {"known_error": "Twenty donors' levels were 0.13 eV from measured ones on average, but the eight deeper than 0.1 eV were 0.3 off and the worst 1.2."}}, "run_times": {"this_property": ["Our DFT code, r²SCAN single point (28 atoms, 18 k-points): 11 s on 4 vCPUs (AMD EPYC).", "Our DFT code, HSE06 single point (28 atoms, 18 k-points): 98 s on 32 vCPUs (Intel Xeon).", "Our DFT code, r²SCAN single point with band energies (28 atoms, 32 k-points, bands at 4 k-points): 16 s on 4 vCPUs (AMD EPYC).", "Our DFT code, r²SCAN DFPT Γ-point phonons, permittivity and Born charges with their ground state (28 atoms, 24 k-points, further k-points of its own for the field's response): 2.8 min on 16 vCPUs (AMD EPYC).", "pydefect, finite-size charge corrections, 12 runs: 2 to 3 s each on 4 vCPUs, summing to 26 s.", "Its runs, timed or not, include those on the perfect crystal, and the semilocal search for the defect's structures."]}}